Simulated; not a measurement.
{"formula": "CsP7", "space_group": "Pbcm", "property": "surface energy and band edges", "of": {"face": "(1 0 0)", "termination": "P, with 2 P at 0.41 Å beneath it as cut"}, "method": {"name": "r²SCAN+rVV10 on a slab, with HSE06 for the band edges that are marked so", "program": "dft", "known_error": "In our tests on ten faces, ionisation energies were on average 0.4 eV off in HSE06 and 0.8 in r²SCAN, and up to 1.1 and 1.7 too low (MgO), and seven faces' affinities 0.3 and 0.4 eV off on average, and up to 0.9 and 1.2; the surface energy is untested."}, "notes": ["The cut breaks 17.4 Cs–P (3.72 to 4.05 Å) bonds per nm², for the two new faces together.", "The slab is bare and stoichiometric. A learned potential (PET-OMat) chose its cut and starting positions, from which r²SCAN+rVV10 relaxed it, with its middle held. A reconstruction may have been missed.", "The remaining notes are on the crystal's structure and ground state.", "The gap in r²SCAN+rVV10 is typically 20 to 30% too narrow, by our tests."], "structure": {"cell": {"a": 9.086, "b": 9.469, "c": 9.708}, "sites": [["Cs", "4c", 0.2132, 0.25, 0], ["P", "4d", 0.0836, 0.686, 0.25], ["P", "4d", 0.2516, 0.5283, 0.25], ["P", "4d", 0.4419, 0.6624, 0.25], ["P", "8e", 0.1646, 0.6242, 0.6348], ["P", "8e", 0.3964, 0.6772, 0.5898]], "relaxed_in": "r²SCAN+rVV10", "starting_structure": "a calculated one from the Materials Project", "slab": {"atoms": 96, "thickness_A": 27.3, "surface_cell": {"a": 9.47, "b": 9.71, "gamma": 90.0}}}, "values": {"surface_energy_J_per_m2": 0.19, "ionisation_energy_eV": 4.75, "electron_affinity_eV": 3.35, "ionisation_energy_hse06_eV": 4.98, "electron_affinity_hse06_eV": 3.08, "gap_at_face_eV": 1.4, "tensile_surface_stress_averaged_over_directions_N_per_m": 0.0, "outer_atoms_move_out_from_slab_middle_A": {"P": 0.02}}, "ground_state": {"method": "r²SCAN+rVV10", "program": "dft", "energy_above_hull_meV_per_atom": 0, "magnetic_order": "none"}, "notes_on_the_results": {"notes": ["Another cut of this face gives 0.23 J/m²."]}, "run_times": {"this_property": ["The learned potential PET-OMat, first guess at the structure, which DFT may not use (32 atoms): 15 s on 4 vCPUs (AMD EPYC).", "The learned potential PET-OMat, screening and relaxations of candidate slabs, 3 runs (at most 128 atoms): from 2.2 min (1 face) to 12 min (12 faces) on 16 vCPUs (AMD EPYC), summing to 16 min.", "r²SCAN+rVV10 relaxation in a fixed cell, 10 runs (cell with vacuum): from 30 s (64 atoms, 4 k-points, 7 steps) to 92 s (96 atoms, 6 k-points, 6 steps) on 16 vCPUs (AMD EPYC), summing to 8.3 min.", "r²SCAN+rVV10 single point, 19 runs: from 7 s (32 atoms, 3×3×3 k-mesh) to 53 s (96 atoms, 9 k-points, cell with vacuum) on 16 vCPUs (AMD EPYC), summing to 7.2 min.", "r²SCAN+rVV10 single point with band energies, 6 runs: from 8 s (32 atoms, 3×3×3 k-mesh, bands at 1 k-point) to 2.1 min (96 atoms, 9 k-points, bands at 12 k-points, cell with vacuum) on 16 vCPUs (AMD EPYC), summing to 7.8 min.", "HSE06 single point with band energies (32 atoms, 8 k-points, bands at 1 k-point): 22 s on 32 vCPUs (AMD EPYC).", "HSE06 single point, 5 runs (64 atoms, cell with vacuum): from 76 s (2 k-points) to 2.2 min (4 k-points) on 16 vCPUs (AMD EPYC), summing to 8.2 min.", "Together these used 13 vCPU-hours.", "These runs were for 5 cuts of its faces together."]}}